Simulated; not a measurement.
{"formula": "ZnS", "space_group": "P3m1", "property": "point defect", "of": {"defect": "Zn vacancy", "site": ["Zn", "1b", "1/3", "2/3", 0.1251]}, "method": {"name": "HSE06 supercell at one k-point, with the atoms held where r²SCAN left them after a search in PBEsol, and corrected for its size", "program": "VASP 6.6.1, with our DFT code for the band gap and the permittivities, and pydefect 0.10.1 for the correction", "known_error": "This sort of defect wasn't checked systematically, but donors' levels deeper than 0.1 eV were 0.3 eV from measured ones on average, and anion vacancies' 0.5 eV; it binds localised holes less deeply than our study in r²SCAN, by up to 2 eV in the widest gaps."}, "notes": ["VASP then ran HSE06 on six of the defect's structures and on the perfect cell, with the atoms held. Those are the states that were stable in r²SCAN or might become so, and the hybrid hasn't tested any other charge. The valence-band top is the perfect cell's highest level, moved by r²SCAN's step from its k-point to the true top, and the gap of 3.4 eV is HSE06's by our DFT code.", "At a charge of 0 or above, the vacancy's holes can bond the anions around it in many ways. So further starting structures brought those anions together, or moved one towards the empty site. The most promising new structures, if any, were also relaxed in r²SCAN, and count where it finds them clearly lower. A still lower one isn't ruled out.", "The remaining notes are on the crystal's structure and ground state.", "The gap in r²SCAN is typically 20 to 30% too narrow, by our tests."], "caution": "Some of these results are doubtful; see the notes after them.", "values": {"host_band_gap_eV": 3.38, "stable_charges": [2, -1, -2], "transition_levels": [{"charges": "+2/-1", "above_valence_band_eV": 0.55, "below_conduction_band_eV": 2.83}, {"charges": "-1/-2", "above_valence_band_eV": 1.06, "below_conduction_band_eV": 2.32}]}, "structure": {"cell": {"a": 3.81, "c": 24.91}, "sites": [["Zn", "1a", 0, 0, 0], ["Zn", "1a", 0, 0, 0.2504], ["Zn", "1a", 0, 0, 0.6253], ["Zn", "1b", "1/3", "2/3", 0.1251], ["Zn", "1b", "1/3", "2/3", 0.3755], ["Zn", "1b", "1/3", "2/3", 0.7502], ["Zn", "1c", "2/3", "1/3", 0.5004], ["Zn", "1c", "2/3", "1/3", 0.8751], ["S", "1a", 0, 0, 0.0937], ["S", "1a", 0, 0, 0.3442], ["S", "1a", 0, 0, 0.719], ["S", "1b", "1/3", "2/3", 0.2189], ["S", "1b", "1/3", "2/3", 0.4691], ["S", "1b", "1/3", "2/3", 0.8439], ["S", "1c", "2/3", "1/3", 0.594], ["S", "1c", "2/3", "1/3", 0.9688]], "relaxed_in": "r²SCAN", "starting_structure": "a calculated one from the Materials Project"}, "ground_state": {"method": "r²SCAN", "program": "our DFT code", "energy_above_hull_meV_per_atom": 0, "magnetic_order": "none"}, "notes_on_the_results": {"notes": ["Charges from +2 to −2 were calculated, in a supercell of 112 atoms whose images lie 10.1 Å apart. There, at one mean-value k-point, away from Γ, VASP relaxed 28 defect structures with PBEsol, and then, with r²SCAN, the best at each charge that the defect held. A relaxation stops, often at its first step in the second functional, once it is predicted to gain under 4 meV more in the first or 8 meV in the second, and that gain is counted. One that runs out of steps may have up to 50 meV left. The size correction (after Kumagai and Oba) uses a static permittivity of 8.5 to 8.6 by axis. Of three sites it is on the one that is lowest at a charge of −2, by 0.02 and 0.04 eV in PBEsol. Its other charges were started only there, and on another site its levels may differ. Of the eight sites that Zn has, only three were calculated.", "As the Fermi level rises through the gap, the defect's charge goes from +2 to −1, then −2. (+2/−1) lies 0.55 eV above the valence-band top and 2.83 eV below the conduction-band bottom. It takes more than one electron at once (negative U), and there the charge +1 lies 0.53 eV higher and 0 lies 0.41 eV higher. (−1/−2) lies 1.06 eV above the valence-band top and 2.32 eV below the conduction-band bottom.", "Counting from the valence-band top, the study from r²SCAN's energies, in the same gap, has (+2/0) at 0.42 eV; (0/−1) unsettled at 0.44 eV; (−1/−2) at 1.32 eV. That study's energy at a charge of −1 isn't plain r²SCAN's, whose self-interaction tends to spread a carrier. The trapped hole's energy is taken from its orbital, as calculated in the same structure without that carrier.", "At a charge of −2, its 4 nearest S (at first 2.34 Å away) move about 0.05 Å inwards. At a charge of −1, with one unpaired electron and 55% of the atoms' spin on one S, its 4 nearest S (at first 2.34 Å away) move by up to 0.1 Å outwards and 0.1 Å inwards. At a charge of +2, one S atom nearby moves 2.9 Å, into the empty site, and then has 3 S at 2.21 to 2.48 Å.", "With self-interaction taken out, the study in r²SCAN traps a hole 1.32 eV from the valence-band top, at a charge of −1. Methods can differ by half an eV or more on such a carrier, even on one structure.", "At a charge of +2 it has in effect become S on Zn's site beside a vacancy of S. No barrier to that change was calculated, so a plain vacancy may persist, with other levels. Only the nearest neighbours are listed, so longer bonds may be left out.", "HSE06 often makes so wide a gap too narrow, by a few tenths of an eV or, in the widest, by over 2 eV, so levels may lie further from one edge or both than is given, and one just inside the true gap may be missed.", "Another form of this crystal is 1 meV per atom lower, so this one may be unstable to a distortion that this supercell can't hold."]}, "run_times": {"this_property": ["Our DFT code, r²SCAN single point (16 atoms, 36 k-points): 10 s on 4 vCPUs (AMD EPYC).", "Our DFT code, HSE06 single point (16 atoms, 36 k-points): 42 s on 16 vCPUs (AMD EPYC).", "Our DFT code, r²SCAN single point with band energies (16 atoms, 144 k-points, bands at 4 k-points): 22 s on 4 vCPUs (AMD EPYC).", "Our DFT code, r²SCAN DFPT Γ-point phonons, permittivity and Born charges with their ground state (16 atoms, 98 k-points, further k-points of its own for the field's response): 89 s on 16 vCPUs (AMD EPYC).", "pydefect, finite-size charge corrections, 38 runs: 2 to 7 s each on 4 vCPUs, summing to 1.7 min.", "Its runs, timed or not, include those on the perfect crystal, and the semilocal search for the defect's structures."]}}